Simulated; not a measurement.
{"formula": "Zr2AlSi", "space_group": "Amm2", "property": "optical response and colour of a metal", "method": {"name": "r²SCAN", "program": "dft", "known_error": "In our tests on 21 metals, its reflectance near 633 nm missed the measured one by 4 percentage points in the median, but by 19 to 28 in copper, TiN and AuAl₂, and in an earlier test by 38 in VN."}, "notes": ["The spectrum is that of independent particles, without local fields or spin–orbit coupling. The free electrons' damping isn't calculated, but taken as 0.1 eV. The transitions between bands are smeared by 0.1 eV, and their lifetimes, which would smooth peaks and dips, are left out.", "A reflectance is a flat surface's at normal incidence, and the colour is that of its mirror reflection in daylight. They and ε are means over polarisations. The film is free-standing and has that mean ε, and the sunlight is AM1.5G. The sphere is far smaller than the wavelength, and a value for a range is a mean over photon energy.", "The lowest plasmon is taken as the first energy at which ε₁ rises through zero with an ε₂ under 2, or under 5 if that zero is sharp. The strongest peak of energy loss can lie far higher. Over 8 eV ε₁ often grazes zero, so the plasmon can be many eV wide, and another zero could have counted. Its energy hasn't been tested against measurement."], "values": {"unscreened_plasma_energy_of_free_electrons_eV": 3.78, "least_unscreened_plasma_energy_over_polarisations_eV": 3.17, "polarisation_of_plasmon_and_onset": "along a", "lowest_plasmon_eV": 16.86, "interband_onset_eV": null, "reflectance_percent": {"450 nm": 47, "550 nm": 47, "633 nm": 46, "650 nm": 46}, "permittivity_at_633_nm": {"ε1": 6.4, "ε2": 16}, "interband_ε2": {"0.5 eV": 31, "0.75 eV": 22, "1 eV": 18, "1.25 eV": 19, "1.5 eV": 21, "2 eV": 17, "3 eV": 14, "5 eV": 9.1}, "colour_CIELAB": {"L*": 74, "a*": -1, "b*": 1, "C*": 1}, "sunlight_absorbed_by_an_opaque_piece_percent": 50, "daylight_through_a_10_nm_film_percent": 26, "width_of_hyperbolic_range_eV": 0.0, "absorption_of_a_small_sphere_in_water_um2_per_um3": {"400 to 700 nm": 14, "700 to 1350 nm": 5.9}, "mean_interband_ε2_from_800_to_2500_nm": 21}, "structure": {"cell": {"a": 3.846, "b": 3.835, "c": 10.187}, "sites": [["Zr", "2a", 0, 0, 0], ["Zr", "2b", 0.5, 0, 0.2903], ["Al", "2a", 0, 0, 0.7229], ["Si", "2b", 0.5, 0, 0.5666]], "relaxed_in": "r²SCAN", "starting_structure": "a calculated one from the Materials Project"}, "ground_state": {"method": "r²SCAN", "program": "dft", "energy_above_hull_meV_per_atom": 25, "magnetic_order": "none"}, "notes_on_the_results": {"notes": ["The free electrons' plasma energy is 3.78 eV (4.7 along a, 3.3 along b and 3.2 along c). The plasmon is given for light polarised along a, where the crystal conducts best. That polarisation's ε₁ first rises through zero at 1.08 eV, but with an ε₂ of 15 that is too damped to count as a plasmon. The lowest zero that is sharp, or has little loss, is the plasmon at 16.86 eV.", "Up to 8 eV, the mean ε₂ of the transitions between bands has local peaks of 22 at 1.5 eV and 12 at 6.5 eV. For light polarised along a, the ε₂ of the transitions between bands is already over 1 at 0.3 eV, the lowest energy that is looked at, so no onset is given. A clear window, in which it stays under 1 just above the plasmon, is looked for only where the plasmon lies under 5 eV.", "At 633 nm, depending on the polarisation, it reflects 41% along a, 48% along b and 49% along c, a contrast of 8 points.", "The absorption of a small sphere of it in water has no strong, clear peak between 0.5 and 5 eV, but rises to 43 μm² per μm³ by 5 eV. The sphere's plasmon needs ε₁ near −3.5 and a small ε₂.", "From 5.46 eV to 6.18 eV, ε₁ is negative for one polarisation and positive for another, and that is the widest of several such stretches. But to count as hyperbolic it has to be larger in size than ε₂ in both, and no such range is 0.05 eV wide. Within that stretch it comes nearest at 6.01 eV, where ε is −1.7 + 9.3i along a, −1.0 + 10i along b and 1.8 + 10i along c."]}, "run_times": {"this_property": ["r²SCAN single point with independent-particle optics (4 atoms, 864 k-points, 432-point k-mesh for the optics, 49 bands, k·p interpolation between the k-points): 28 s on 4 vCPUs (AMD EPYC)."]}}